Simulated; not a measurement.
{"formula": "LaSe2", "space_group": "P4/nmm", "property": "relaxed structure and formation energy", "method": {"name": "r²SCAN+rVV10", "program": "dft", "known_error": "On compounds with a large volume per atom in our tests, it missed measured formation enthalpies by 0.06 eV per atom and volumes by 1.7% on average. Its competing phases and elements may have used any of our builds. Put on one zero, their energies agreed within 0.13 meV per atom in nine of ten, but about one magnetic run in fifty ended in another state."}, "notes": ["A learned potential took the relaxation's first steps, and DFT finished it. No distortion of lower symmetry was looked for, except any that an order of spins or orbitals brings, so the crystal may be unstable against one.", "The hull is built from a list of measured and predicted phases of these elements, in the same method. Most of those were relaxed by a learned potential and then loosely by DFT, which in a few left the potential's cell as it was.", "The states at the Fermi level are averaged over about 0.1 eV.", "A label such as Se1 counts that element's sites, in the structure's order.", "The formation energy is relative to double hcp La and trigonal Se.", "A real form can lie above another if it is made at high pressure or temperature. DFT can also misrank two forms, as r²SCAN puts rutile above anatase, and hcp Co above bcc."], "values": {"formation_energy_eV_per_atom": -2.008, "energy_above_hull_meV_per_atom": 35, "cohesive_energy_eV_per_atom": 5.22, "band_gap_eV": 0.0, "states_at_fermi_level_per_eV_per_atom": 0.15, "unenhanced_sommerfeld_coefficient_mJ_per_K2_per_mol_of_atoms": 0.36, "density_g_per_cm3": 6.43, "volume_Å3_per_atom": 25.55, "magnetic_order": "none", "dimensions_of_bonding": 3, "is_polar": false, "nearest_neighbours_Å": {"Se–Se": 2.98, "La–Se": 3.08}, "neighbours": {"La": "9 Se (4 at 3.08, 1 at 3.10 and 4 at 3.18 Å)", "Se1": "4 Se at 2.98 Å and 4 La at 3.18 Å", "Se2": "5 La (4 at 3.08 and 1 at 3.10 Å)"}, "lowest_mixture_of_other_formulas": [{"formula": "La10Se19", "space_group": "P4_2/n", "share_of_atoms": 0.967, "formation_energy_eV_per_atom": -2.102, "structure_is_from": "the Materials Project"}, {"formula": "Se", "share_of_atoms": 0.033}], "energy_above_that_mixture_meV_per_atom": 24}, "measured": ["Measured on LaSe2 (P21/c): band gap 1.06 eV (film, optical transmission)."], "structure": {"origin_choice": 2, "cell": {"a": 4.213, "c": 8.636}, "sites": [["La", "2c", 0.25, 0.25, 0.2754], ["Se", "2a", 0.75, 0.25, 0], ["Se", "2c", 0.25, 0.25, 0.6345]], "relaxed_in": "r²SCAN+rVV10", "before_relaxation": {"source": "a calculated one from the Materials Project", "space_group": "P4/nmm", "origin_choice": 2, "cell": {"a": 4.225, "c": 8.695}, "sites": [["La", "2c", 0.25, 0.25, 0.2753], ["Se", "2a", 0.75, 0.25, 0], ["Se", "2c", 0.25, 0.25, 0.6344]]}}, "notes_on_the_results": {"notes": ["Through its 9 Se, La shares faces with 4 La, edges with 8 La, and corners with 4 La.", "The crystal lies 35 meV per atom above another structure of this formula, one from the Materials Project in space group P2_1/c. That structure has a formation energy of −2.043 eV per atom and 26.0 Å³ per atom, and is listed with 12 atoms in its primitive cell. On its own mesh of k-points, that structure's gap is 0.7 eV in r²SCAN+rVV10 (a full calculation, which looks between those k-points, may find it up to 1 eV narrower, or closed).", "The relaxed crystal is itself among the listed phases, one from the Materials Project, and the Materials Project or the COD lists a sample in its space group.", "No lower state came from starting with parallel spins. The first, coarse run had moments, which died in the relaxation."]}, "run_times": {"relaxation_and_ground_state": ["The learned potential PET-MAD, first guess at the structure, which DFT may not use (6 atoms): 16 s on 4 vCPUs (AMD EPYC).", "r²SCAN+rVV10 single point, 5 runs (6 atoms): from 7 s (196 k-points, light settings) to 14 s (576 k-points) on 4 vCPUs (AMD EPYC), summing to 52 s.", "r²SCAN+rVV10 relaxation, 3 runs (6 atoms, 4 steps): from 6 s (216 k-points, spin-polarised) to 8 s (576 k-points) on 16 vCPUs (AMD EPYC), summing to 22 s.", "r²SCAN+rVV10 single point with band energies (6 atoms, 294 k-points, bands at 148 k-points): 6 s on 16 vCPUs (AMD EPYC).", "Together these used 12 vCPU-minutes."]}}